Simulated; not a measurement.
{"formula": "La2Ir5Ge3", "space_group": "Ibam", "property": "Mössbauer parameters", "of": {"nucleus": "193Ir"}, "method": {"name": "r²SCAN", "program": "dft", "known_error": "These runs use's own PAW data, which differ from the ground state's."}, "notes": ["Spin–orbit coupling is left out, which can move the gradients at and beside Ir. In our tests it moved some heavy elements' by next to nothing, and Bi's in Bi₂Se₃ by over half."], "values": {"sites": {"Ir1": {"isomer_shift_mm_per_s": -0.41, "quadrupole_splitting_mm_per_s": 2.38, "Vzz_1e21_V_per_m2": 14.7, "asymmetry": 0.57, "Vzz_axis": "along a"}, "Ir2": {"isomer_shift_mm_per_s": 0.23, "quadrupole_splitting_mm_per_s": 2.98, "Vzz_1e21_V_per_m2": 19.3, "asymmetry": 0.05, "Vzz_axis": "at 62° to its shortest bond (to Ge)"}, "Ir3": {"isomer_shift_mm_per_s": 0.54, "quadrupole_splitting_mm_per_s": -2.45, "Vzz_1e21_V_per_m2": -15.2, "asymmetry": 0.51, "Vzz_axis": "at 36° to its shortest bond (to Ge)"}}, "mean_isomer_shift_mm_per_s": 0.23}, "structure": {"cell": {"a": 9.902, "b": 12.89, "c": 5.877}, "sites": [["La", "8j", 0.2341, 0.3647, 0], ["Ir", "4a", 0, 0, 0.25], ["Ir", "8g", 0, 0.2207, 0.25], ["Ir", "8j", 0.1135, 0.6279, 0], ["Ge", "4b", 0.5, 0, 0.25], ["Ge", "8j", 0.1415, 0.1086, 0]], "relaxed_in": "r²SCAN", "starting_structure": "a calculated one from the Alexandria database"}, "ground_state": {"method": "r²SCAN", "program": "dft", "energy_above_hull_meV_per_atom": 51, "magnetic_order": "none"}, "notes_on_the_results": {"notes": ["The parameters are for atoms at rest. Velocities are for the γ ray of 73 keV. The splitting has the sign of eQVzz, for the ground level's tabulated quadrupole moment Q of +751 mb (Stone, IAEA, INDC(NDS)-0833, 2021). A site's number counts its element's sites in the structure's order.", "By Löwdin's projections in the DFT code, Ir1's d orbitals hold 8.09 electrons, and dxy + dx²−y² − (dxz + dyz)/2 − dz² is −0.16, with z along the axis of Vzz; Ir2's d orbitals hold 8.03 electrons, and dxy + dx²−y² − (dxz + dyz)/2 − dz² is −0.17, with z along the axis of Vzz; Ir3's d orbitals hold 8.06 electrons, and dxy + dx²−y² − (dxz + dyz)/2 − dz² is +0.04, with z along the axis of Vzz. These counts move charge from anions to cations, so they compare only between sites with like neighbours, and to about 0.03 electron. A positive imbalance makes Vzz more positive, but uneven p orbitals, which aren't counted, often outweigh it.", "The isomer shift is against Ir metal, from the density at the nucleus by a straight line that is fitted to the measured shifts of 7 sites. So few sites make the known error itself unsure, and five of them are complex ions, which we calculated in salts of our own choice."]}, "run_times": {"this_property": ["r²SCAN single point with electric field gradients (20 atoms, 540 k-points): 2.4 min on 16 vCPUs (Intel Xeon).", "r²SCAN single point with electric field gradients on a coarser k-mesh as a check (20 atoms, 288 k-points): 71 s on 4 vCPUs (Intel Xeon).", "r²SCAN single point (20 atoms, 288 k-points): 22 s on 16 vCPUs (AMD EPYC).", "Together these used 48 vCPU-minutes."]}}